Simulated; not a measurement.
{"material": "amorphous La₀.₅Ti₀.₅O₁.₀₇N₀.₄₆ on GaN", "family": "amorphous insulators on GaN and silicon carbide", "design": {"channel": "GaN", "host": "La", "guest": "Ti", "share": 0.5, "nitrogen": 0.3}, "what": "one periodic stack of amorphous La₀.₅Ti₀.₅O₁.₀₇N₀.₄₆ and GaN(0001), with two interfaces", "formula": "Ga120La21Ti21H18N141O51", "method": "Quenched from the melt with the learned potential PET-MAD, and partly relaxed in r²SCAN with the channel's inner planes held. The barriers use this stack's line-up, HSE06 edges for the channel, and dielectric-dependent PBE0 edges for the vibrating glass. The channel is two mirrored halves, whose backs are capped with hydrogen and face each other across a gap.", "check_against_measurements": {"summary": "Barriers for holes were compared with 18 photoemission values from three groups, mostly of simple oxides on GaN. A change of insulator within one group's values was 0.63 eV off, against 1.03 eV for predicting no change, but among the metal oxides alone it was hardly better than predicting no change. Barriers for electrons failed the same check (1.6 eV off, no better than no change), and oxynitrides, the interface's own dipole and the other properties are unchecked.", "properties": {"barrier for holes": {"bar": "missed, with an error in a change of 0.63 eV, where 0.5 was allowed and predicting no change gives 1.03", "least_change_taken_as_resolved": "0.65 eV"}}, "failed": {"barrier for electrons": "an error in a change of 1.63 eV, against a bar of 0.50 and 1.60 for predicting no change"}}, "known_limit": "Against 12 measured cases on GaN and SiC, ten of this method's conduction edges were within about 0.8 eV, as often high as low. MgO's was about 3 eV too low, and that of an oxide of Al and Ti 1.5 eV too high. So a change in the barrier for electrons between insulators was no better than predicting none.", "caveats": ["By our own rule, a cell is partly crystallised if its cations' strongest Bragg peak is over half a perfect crystal's. Glassy ones have 0.15 to 0.4 of it, and some lie between.", "The hybrid's gaps of these glasses can miss those of real films by about 2 eV either way. Silica's is 9.9 eV against a measured 8.9 (Afanas'ev and Stesmans, 2000), and MgO's barriers on GaN are 2.3 eV for holes and 0.1 for electrons, against a measured 1.2 and 2.8 (Supardan and colleagues, 2019)."], "against_photoemission": "This very pair wasn't compared. In the check's La₂O₃ on GaN, the barrier for holes is 0.97 eV below one group's measured value. In the check's TiO₂ on GaN, the insulator's conduction edge over the channel's valence edge is 0.53 eV above one group's measured value, and the barrier for holes is 0.34 eV above one group's measured value. Nitrogen moves the valence edge, and this design may miss by another amount.", "quench_ps": 13.8, "partly_crystallised": false, "strongest_bragg_peak_of_the_cations": 0.25, "barriers_ev": {"electrons": 0.7, "holes": -0.04}, "r2scan_gap_at_one_k_point_ev": 1.866, "largest_force_left_ev_angstrom": 0.081, "structure_from_learned_potential": {"lattice_angstrom": [[9.567, 5.524, 0.0], [-9.567, 5.524, 0.0], [0.0, 0.0, 47.007]], "sites_fractional": [["Ga", 0.0049, 0.5012, 0.5953], ["Ga", 0.171, 0.8316, 0.5978], ["Ga", 0.0048, 0.001, 0.5982], ["Ga", 0.1718, 0.3358, 0.597], ["Ga", 0.3355, 0.6643, 0.5971], ["Ga", 0.3356, 0.1708, 0.5973], ["Ga", 0.5045, 0.5031, 0.5953], ["Ga", 0.678, 0.8348, 0.5991], ["Ga", 0.5058, 0.0002, 0.5888], ["Ga", 0.6722, 0.3368, 0.5959], ["Ga", 0.8412, 0.668, 0.5973], ["Ga", 0.8411, 0.1665, 0.5979], ["N", 0.1732, 0.6696, 0.5826], ["N", 0.3376, 0.0019, 0.5839], ["N", 0.1689, 0.167, 0.5832], ["N", 0.3368, 0.5015, 0.5823], ["N", 0.5069, 0.8321, 0.5847], ["N", 0.5034, 0.3339, 0.5834], ["N", 0.6739, 0.6693, 0.5832], ["N", 0.8383, 0.9999, 0.5835], ["N", 0.6734, 0.1681, 0.5834], ["N", 0.838, 0.5014, 0.5822], ["N", 0.0078, 0.8364, 0.5838], ["N", 0.0035, 0.3333, 0.5827], ["Ga", 0.1673, 0.6671, 0.5414], ["Ga", 0.3313, 0.0001, 0.5411], ["Ga", 0.166, 0.1665, 0.5419], ["Ga", 0.3331, 0.4996, 0.5413], ["Ga", 0.501, 0.8303, 0.5412], ["Ga", 0.5002, 0.3334, 0.5416], ["Ga", 0.6682, 0.6674, 0.5418], ["Ga", 0.8342, 0.9998, 0.5421], ["Ga", 0.6702, 0.1692, 0.5408], ["Ga", 0.8344, 0.5011, 0.5412], ["Ga", 0.0006, 0.8339, 0.5421], ["Ga", 0.0007, 0.3332, 0.5416], ["N", 0.0, 0.5, 0.528], ["N", 0.1667, 0.8333, 0.528], ["N", 0.0, 0.0, 0.528], ["N", 0.1667, 0.3333, 0.528], ["N", 0.3333, 0.6667, 0.528], ["N", 0.3333, 0.1667, 0.528], ["N", 0.5, 0.5, 0.528], ["N", 0.6667, 0.8333, 0.528], ["N", 0.5, 0.0, 0.528], ["N", 0.6667, 0.3333, 0.528], ["N", 0.8333, 0.6667, 0.528], ["N", 0.8333, 0.1667, 0.528], ["Ga", 0.0, 0.5, 0.4864], ["Ga", 0.1667, 0.8333, 0.4864], ["Ga", 0.0, 0.0, 0.4864], ["Ga", 0.1667, 0.3333, 0.4864], ["Ga", 0.3333, 0.6667, 0.4864], ["Ga", 0.3333, 0.1667, 0.4864], ["Ga", 0.5, 0.5, 0.4864], ["Ga", 0.6667, 0.8333, 0.4864], ["Ga", 0.5, 0.0, 0.4864], ["Ga", 0.6667, 0.3333, 0.4864], ["Ga", 0.8333, 0.6667, 0.4864], ["Ga", 0.8333, 0.1667, 0.4864], ["N", 0.1667, 0.6667, 0.4728], ["N", 0.3333, 1.0, 0.4728], ["N", 0.1667, 0.1667, 0.4728], ["N", 0.3333, 0.5, 0.4728], ["N", 0.5, 0.8333, 0.4728], ["N", 0.5, 0.3333, 0.4728], ["N", 0.6667, 0.6667, 0.4728], ["N", 0.8333, 1.0, 0.4728], ["N", 0.6667, 0.1667, 0.4728], ["N", 0.8333, 0.5, 0.4728], ["N", 0.0, 0.8333, 0.4728], ["N", 1.0, 0.3333, 0.4728], ["Ga", 0.1667, 0.6667, 0.4311], ["Ga", 0.3333, 1.0, 0.4311], ["Ga", 0.1667, 0.1667, 0.4311], ["Ga", 0.3333, 0.5, 0.4311], ["Ga", 0.5, 0.8333, 0.4311], ["Ga", 0.5, 0.3333, 0.4311], ["Ga", 0.6667, 0.6667, 0.4311], ["Ga", 0.8333, 1.0, 0.4311], ["Ga", 0.6667, 0.1667, 0.4311], ["Ga", 0.8333, 0.5, 0.4311], ["Ga", 0.0, 0.8333, 0.4311], ["Ga", 1.0, 0.3333, 0.4311], ["N", 0.0, 0.5, 0.4175], ["N", 0.1667, 0.8333, 0.4175], ["N", 0.0, 0.0, 0.4175], ["N", 0.1667, 0.3333, 0.4175], ["N", 0.3333, 0.6667, 0.4175], ["N", 0.3333, 0.1667, 0.4175], ["N", 0.5, 0.5, 0.4175], ["N", 0.6667, 0.8333, 0.4175], ["N", 0.5, 0.0, 0.4175], ["N", 0.6667, 0.3333, 0.4175], ["N", 0.8333, 0.6667, 0.4175], ["N", 0.8333, 0.1667, 0.4175], ["Ga", 0.0, 0.5, 0.3759], ["Ga", 0.1667, 0.8333, 0.3759], ["Ga", 0.0, 0.0, 0.3759], ["Ga", 0.1667, 0.3333, 0.3759], ["Ga", 0.3333, 0.6667, 0.3759], ["Ga", 0.3333, 0.1667, 0.3759], ["Ga", 0.5, 0.5, 0.3759], ["Ga", 0.6667, 0.8333, 0.3759], ["Ga", 0.5, 0.0, 0.3759], ["Ga", 0.6667, 0.3333, 0.3759], ["Ga", 0.8333, 0.6667, 0.3759], ["Ga", 0.8333, 0.1667, 0.3759], ["N", 0.1667, 0.6667, 0.3623], ["N", 0.3333, 1.0, 0.3623], ["N", 0.1667, 0.1667, 0.3623], ["N", 0.3333, 0.5, 0.3623], ["N", 0.5, 0.8333, 0.3623], ["N", 0.5, 0.3333, 0.3623], ["N", 0.6667, 0.6667, 0.3623], ["N", 0.8333, 1.0, 0.3623], ["N", 0.6667, 0.1667, 0.3623], ["N", 0.8333, 0.5, 0.3623], ["N", 0.0, 0.8333, 0.3623], ["N", 1.0, 0.3333, 0.3623], ["H", 0.3333, 1.0, 0.3406], ["H", 0.1667, 0.1667, 0.3406], ["H", 0.3333, 0.5, 0.3406], ["H", 0.5, 0.8333, 0.3406], ["H", 0.6667, 0.6667, 0.3406], ["H", 0.6667, 0.1667, 0.3406], ["H", 0.8333, 0.5, 0.3406], ["H", 0.0, 0.8333, 0.3406], ["H", 1.0, 0.3333, 0.3406], ["Ga", 0.9922, 0.4997, 0.0017], ["Ga", 0.1691, 0.8372, 0.0055], ["Ga", 0.9968, 0.9997, 0.0011], ["Ga", 0.1577, 0.3282, 1.0], ["Ga", 0.3267, 0.6623, 0.9982], ["Ga", 0.328, 0.1696, 0.9997], ["Ga", 0.4993, 0.5025, 0.0011], ["Ga", 0.6637, 0.8342, 0.9985], ["Ga", 0.4797, 0.9848, 0.9986], ["Ga", 0.6564, 0.3318, 0.9991], ["Ga", 0.8284, 0.6654, 0.0009], ["Ga", 0.8281, 0.1663, 0.9978], ["N", 0.1638, 0.6664, 0.0136], ["N", 0.3287, 0.0062, 0.0153], ["N", 0.1617, 0.1662, 0.0146], ["N", 0.327, 0.4968, 0.0128], ["N", 0.4933, 0.826, 0.0131], ["N", 0.4946, 0.3333, 0.0142], ["N", 0.6651, 0.6689, 0.0143], ["N", 0.8296, 0.0022, 0.0132], ["N", 0.6557, 0.1605, 0.0109], ["N", 0.8249, 0.497, 0.0134], ["N", 0.9978, 0.8311, 0.0142], ["N", 0.992, 0.3324, 0.0137], ["Ga", 0.1672, 0.6659, 0.0559], ["Ga", 0.3345, 0.0023, 0.0564], ["Ga", 0.1667, 0.1669, 0.0556], ["Ga", 0.3325, 0.4996, 0.0548], ["Ga", 0.4996, 0.8322, 0.0547], ["Ga", 0.4995, 0.3333, 0.0554], ["Ga", 0.6663, 0.6674, 0.0555], ["Ga", 0.8323, 0.0005, 0.0548], ["Ga", 0.6654, 0.1657, 0.0539], ["Ga", 0.8316, 0.4993, 0.0554], ["Ga", 0.999, 0.8333, 0.0562], ["Ga", 0.9987, 0.3321, 0.0552], ["N", 0.0, 0.5, 0.0689], ["N", 0.1667, 0.8333, 0.0689], ["N", 0.0, 0.0, 0.0689], ["N", 0.1667, 0.3333, 0.0689], ["N", 0.3333, 0.6667, 0.0689], ["N", 0.3333, 0.1667, 0.0689], ["N", 0.5, 0.5, 0.0689], ["N", 0.6667, 0.8333, 0.0689], ["N", 0.5, 0.0, 0.0689], ["N", 0.6667, 0.3333, 0.0689], ["N", 0.8333, 0.6667, 0.0689], ["N", 0.8333, 0.1667, 0.0689], ["Ga", 0.0, 0.5, 0.1105], ["Ga", 0.1667, 0.8333, 0.1105], ["Ga", 0.0, 0.0, 0.1105], ["Ga", 0.1667, 0.3333, 0.1105], ["Ga", 0.3333, 0.6667, 0.1105], ["Ga", 0.3333, 0.1667, 0.1105], ["Ga", 0.5, 0.5, 0.1105], ["Ga", 0.6667, 0.8333, 0.1105], ["Ga", 0.5, 0.0, 0.1105], ["Ga", 0.6667, 0.3333, 0.1105], ["Ga", 0.8333, 0.6667, 0.1105], ["Ga", 0.8333, 0.1667, 0.1105], ["N", 0.1667, 0.6667, 0.1241], ["N", 0.3333, 1.0, 0.1241], ["N", 0.1667, 0.1667, 0.1241], ["N", 0.3333, 0.5, 0.1241], ["N", 0.5, 0.8333, 0.1241], ["N", 0.5, 0.3333, 0.1241], ["N", 0.6667, 0.6667, 0.1241], ["N", 0.8333, 1.0, 0.1241], ["N", 0.6667, 0.1667, 0.1241], ["N", 0.8333, 0.5, 0.1241], ["N", 0.0, 0.8333, 0.1241], ["N", 1.0, 0.3333, 0.1241], ["Ga", 0.1667, 0.6667, 0.1658], ["Ga", 0.3333, 1.0, 0.1658], ["Ga", 0.1667, 0.1667, 0.1658], ["Ga", 0.3333, 0.5, 0.1658], ["Ga", 0.5, 0.8333, 0.1658], ["Ga", 0.5, 0.3333, 0.1658], ["Ga", 0.6667, 0.6667, 0.1658], ["Ga", 0.8333, 1.0, 0.1658], ["Ga", 0.6667, 0.1667, 0.1658], ["Ga", 0.8333, 0.5, 0.1658], ["Ga", 0.0, 0.8333, 0.1658], ["Ga", 1.0, 0.3333, 0.1658], ["N", 0.0, 0.5, 0.1794], ["N", 0.1667, 0.8333, 0.1794], ["N", 0.0, 0.0, 0.1794], ["N", 0.1667, 0.3333, 0.1794], ["N", 0.3333, 0.6667, 0.1794], ["N", 0.3333, 0.1667, 0.1794], ["N", 0.5, 0.5, 0.1794], ["N", 0.6667, 0.8333, 0.1794], ["N", 0.5, 0.0, 0.1794], ["N", 0.6667, 0.3333, 0.1794], ["N", 0.8333, 0.6667, 0.1794], ["N", 0.8333, 0.1667, 0.1794], ["Ga", 0.0, 0.5, 0.221], ["Ga", 0.1667, 0.8333, 0.221], ["Ga", 0.0, 0.0, 0.221], ["Ga", 0.1667, 0.3333, 0.221], ["Ga", 0.3333, 0.6667, 0.221], ["Ga", 0.3333, 0.1667, 0.221], ["Ga", 0.5, 0.5, 0.221], ["Ga", 0.6667, 0.8333, 0.221], ["Ga", 0.5, 0.0, 0.221], ["Ga", 0.6667, 0.3333, 0.221], ["Ga", 0.8333, 0.6667, 0.221], ["Ga", 0.8333, 0.1667, 0.221], ["N", 0.1667, 0.6667, 0.2346], ["N", 0.3333, 1.0, 0.2346], ["N", 0.1667, 0.1667, 0.2346], ["N", 0.3333, 0.5, 0.2346], ["N", 0.5, 0.8333, 0.2346], ["N", 0.5, 0.3333, 0.2346], ["N", 0.6667, 0.6667, 0.2346], ["N", 0.8333, 1.0, 0.2346], ["N", 0.6667, 0.1667, 0.2346], ["N", 0.8333, 0.5, 0.2346], ["N", 0.0, 0.8333, 0.2346], ["N", 1.0, 0.3333, 0.2346], ["H", 0.3333, 1.0, 0.2563], ["H", 0.1667, 0.1667, 0.2563], ["H", 0.3333, 0.5, 0.2563], ["H", 0.5, 0.8333, 0.2563], ["H", 0.6667, 0.6667, 0.2563], ["H", 0.6667, 0.1667, 0.2563], ["H", 0.8333, 0.5, 0.2563], ["H", 0.0, 0.8333, 0.2563], ["H", 1.0, 0.3333, 0.2563], ["O", 0.0339, 0.1527, 0.8505], ["La", 0.2352, 0.8185, 0.9255], ["Ti", 0.8996, 0.1886, 0.9218], ["O", 0.326, 0.6571, 0.6368], ["Ti", 0.1379, 0.1504, 0.944], ["O", 0.2899, 0.6181, 0.9582], ["O", 0.5191, 0.5132, 0.9615], ["La", 0.0032, 0.4746, 0.7836], ["O", 0.5053, 0.5304, 0.6339], ["O", 0.0538, 0.7012, 0.6836], ["O", 0.5417, 0.1746, 0.8578], ["O", 0.738, 0.8433, 0.809], ["La", 0.491, 0.6675, 0.93], ["O", 0.996, 0.5125, 0.9619], ["Ti", 0.1916, 0.1121, 0.7649], ["N", 0.6736, 0.7226, 0.7481], ["O", 0.0253, 0.4044, 0.7378], ["La", 0.7347, 0.636, 0.8208], ["Ti", 0.6053, 0.0357, 0.8693], ["O", 0.5834, 0.4534, 0.7345], ["O", 0.0187, 0.6791, 0.904], ["O", 0.9739, 0.7771, 0.8394], ["La", 0.4672, 0.06, 0.7459], ["Ti", 0.456, 0.3457, 0.9405], ["O", 0.2242, 0.7297, 0.8419], ["N", 0.7382, 0.5046, 0.8738], ["Ti", 0.5288, 0.3695, 0.6987], ["La", 0.1947, 0.3593, 0.881], ["O", 0.6879, 0.34, 0.6348], ["O", 0.6002, 0.9398, 0.7581], ["O", 0.3354, 0.2407, 0.8638], ["La", 0.9911, 0.9405, 0.8756], ["O", 0.2029, 0.5389, 0.6827], ["O", 0.5528, 0.3909, 0.8274], ["O", 0.8395, 0.489, 0.8118], ["N", 0.7016, 0.5127, 0.6816], ["Ti", 0.0182, 0.844, 0.664], ["O", 0.3036, 0.6605, 0.8995], ["O", 0.4341, 0.9854, 0.8963], ["O", 0.1734, 0.0823, 0.803], ["O", 0.1878, 0.8246, 0.6375], ["La", 0.9811, 0.5772, 0.8589], ["N", 0.0053, 0.99, 0.9608], ["O", 0.198, 0.0049, 0.9028], ["O", 0.3779, 0.5847, 0.738], ["N", 0.8558, 0.8203, 0.6829], ["O", 0.7394, 0.0184, 0.6925], ["La", 0.1791, 0.6771, 0.7276], ["La", 0.5837, 0.1125, 0.9381], ["N", 0.1863, 0.3421, 0.6374], ["La", 0.6404, 0.2395, 0.808], ["N", 0.7372, 0.0988, 0.8995], ["La", 0.4856, 0.7964, 0.7987], ["Ti", 0.9291, 0.2138, 0.8326], ["Ti", 0.8617, 0.0235, 0.6638], ["N", 0.1148, 0.301, 0.9595], ["O", 0.0374, 0.1387, 0.9094], ["Ti", 0.0061, 0.3196, 0.6561], ["Ti", 0.157, 0.642, 0.6557], ["O", 0.635, 0.3388, 0.9593], ["La", 0.3816, 0.0304, 0.6688], ["La", 0.3293, 0.3429, 0.8145], ["N", 0.0146, 0.5053, 0.6356], ["Ti", 0.369, 0.5154, 0.6593], ["N", 0.5259, 0.8534, 0.8547], ["La", 0.5616, 0.8082, 0.7132], ["La", 0.1865, 0.3395, 0.724], ["O", 0.8149, 0.8055, 0.9078], ["La", 0.8246, 0.5184, 0.9271], ["Ti", 0.1134, 0.4578, 0.9454], ["O", 0.9355, 0.217, 0.7945], ["O", 0.9801, 0.6343, 0.7527], ["Ti", 0.5083, 0.5505, 0.7553], ["N", 0.8648, 0.1601, 0.6377], ["N", 0.5293, 0.2049, 0.7012], ["O", 0.0271, 0.3977, 0.8402], ["O", 0.5234, 0.6373, 0.6809], ["N", 0.5079, 0.2684, 0.9077], ["N", 0.0258, 0.1917, 0.6813], ["La", 0.8189, 0.6529, 0.7246], ["O", 0.497, 0.5691, 0.7946], ["O", 0.2301, 0.9695, 0.7558], ["Ti", 0.8357, 0.8362, 0.9456], ["O", 0.0393, 0.0988, 0.7465], ["O", 0.2421, 0.7021, 0.779], ["N", 0.3415, 0.3431, 0.6832], ["O", 0.3682, 0.4173, 0.9159], ["Ti", 0.8177, 0.4774, 0.6563], ["Ti", 0.7106, 0.683, 0.6587], ["N", 0.3195, 0.1935, 0.9592], ["N", 0.0115, 0.3801, 0.9113], ["O", 0.7107, 0.8414, 0.6382], ["O", 0.0129, 0.998, 0.6384], ["O", 0.3404, 0.5379, 0.8478], ["N", 0.399, 0.9304, 0.9617], ["O", 0.3845, 0.8808, 0.7085], ["O", 0.3231, 0.1629, 0.6364], ["O", 0.1709, 0.0045, 0.6804], ["O", 0.6997, 0.248, 0.7605], ["La", 0.7984, 0.2386, 0.7169], ["O", 0.8843, 0.3769, 0.6797], ["Ti", 0.197, 0.2, 0.6599], ["Ti", 0.571, 0.3581, 0.8676], ["Ti", 0.3518, 0.7015, 0.8616], ["N", 0.3225, 0.301, 0.7632], ["O", 0.8132, 0.1749, 0.9576], ["O", 0.7375, 0.1323, 0.838], ["Ti", 0.3726, 0.119, 0.8868], ["La", 0.1993, 0.8721, 0.8041], ["N", 0.6768, 0.8308, 0.9585], ["La", 0.827, 0.9789, 0.7718], ["N", 0.8528, 0.6663, 0.6377], ["O", 0.4416, 0.007, 0.798], ["O", 0.8413, 0.6802, 0.961]]}, "structure_after_r2scan": {"lattice_angstrom": [[9.567, 5.524, 0.0], [-9.567, 5.524, 0.0], [0.0, 0.0, 47.007]], "sites_fractional": [["Ga", 0.0041, 0.4985, 0.596], ["Ga", 0.1702, 0.8289, 0.598], ["Ga", 0.0039, 0.9978, 0.5986], ["Ga", 0.1714, 0.3333, 0.5975], ["Ga", 0.3346, 0.6622, 0.5974], ["Ga", 0.3352, 0.168, 0.5978], ["Ga", 0.5037, 0.5015, 0.5958], ["Ga", 0.6775, 0.8325, 0.5994], ["Ga", 0.5051, 0.9988, 0.589], ["Ga", 0.6716, 0.3345, 0.5957], ["Ga", 0.8404, 0.6653, 0.5978], ["Ga", 0.8404, 0.1636, 0.5984], ["N", 0.1722, 0.6669, 0.5826], ["N", 0.3366, 0.9995, 0.5839], ["N", 0.1685, 0.1646, 0.5835], ["N", 0.3363, 0.4997, 0.5825], ["N", 0.5064, 0.8305, 0.5848], ["N", 0.5025, 0.3322, 0.5835], ["N", 0.6735, 0.6673, 0.5833], ["N", 0.838, 0.9975, 0.5835], ["N", 0.6732, 0.1661, 0.5833], ["N", 0.838, 0.4995, 0.5822], ["N", 0.0071, 0.8337, 0.5839], ["N", 0.0032, 0.3309, 0.583], ["Ga", 0.1671, 0.6667, 0.5417], ["Ga", 0.3312, 0.9999, 0.5413], ["Ga", 0.1659, 0.1663, 0.5422], ["Ga", 0.3329, 0.4993, 0.5416], ["Ga", 0.501, 0.83, 0.5415], ["Ga", 0.4999, 0.3334, 0.5419], ["Ga", 0.6683, 0.6672, 0.5421], ["Ga", 0.8343, 0.9996, 0.5423], ["Ga", 0.6702, 0.169, 0.541], ["Ga", 0.8346, 0.5012, 0.5414], ["Ga", 0.0005, 0.8336, 0.5424], ["Ga", 0.0008, 0.3331, 0.5419], ["N", 0.0, 0.5, 0.528], ["N", 0.1667, 0.8333, 0.528], ["N", 0.0, 0.0, 0.528], ["N", 0.1667, 0.3333, 0.528], ["N", 0.3333, 0.6667, 0.528], ["N", 0.3333, 0.1667, 0.528], ["N", 0.5, 0.5, 0.528], ["N", 0.6667, 0.8333, 0.528], ["N", 0.5, 0.0, 0.528], ["N", 0.6667, 0.3333, 0.528], ["N", 0.8333, 0.6667, 0.528], ["N", 0.8333, 0.1667, 0.528], ["Ga", 0.0, 0.5, 0.4864], ["Ga", 0.1667, 0.8333, 0.4864], ["Ga", 0.0, 0.0, 0.4864], ["Ga", 0.1667, 0.3333, 0.4864], ["Ga", 0.3333, 0.6667, 0.4864], ["Ga", 0.3333, 0.1667, 0.4864], ["Ga", 0.5, 0.5, 0.4864], ["Ga", 0.6667, 0.8333, 0.4864], ["Ga", 0.5, 0.0, 0.4864], ["Ga", 0.6667, 0.3333, 0.4864], ["Ga", 0.8333, 0.6667, 0.4864], ["Ga", 0.8333, 0.1667, 0.4864], ["N", 0.1667, 0.6667, 0.4728], ["N", 0.3333, 1.0, 0.4728], ["N", 0.1667, 0.1667, 0.4728], ["N", 0.3333, 0.5, 0.4728], ["N", 0.5, 0.8333, 0.4728], ["N", 0.5, 0.3333, 0.4728], ["N", 0.6667, 0.6667, 0.4728], ["N", 0.8333, 1.0, 0.4728], ["N", 0.6667, 0.1667, 0.4728], ["N", 0.8333, 0.5, 0.4728], ["N", 0.0, 0.8333, 0.4728], ["N", 1.0, 0.3333, 0.4728], ["Ga", 0.1667, 0.6667, 0.4311], ["Ga", 0.3333, 1.0, 0.4311], ["Ga", 0.1667, 0.1667, 0.4311], ["Ga", 0.3333, 0.5, 0.4311], ["Ga", 0.5, 0.8333, 0.4311], ["Ga", 0.5, 0.3333, 0.4311], ["Ga", 0.6667, 0.6667, 0.4311], ["Ga", 0.8333, 1.0, 0.4311], ["Ga", 0.6667, 0.1667, 0.4311], ["Ga", 0.8333, 0.5, 0.4311], ["Ga", 0.0, 0.8333, 0.4311], ["Ga", 1.0, 0.3333, 0.4311], ["N", 0.0, 0.5, 0.4175], ["N", 0.1667, 0.8333, 0.4175], ["N", 0.0, 0.0, 0.4175], ["N", 0.1667, 0.3333, 0.4175], ["N", 0.3333, 0.6667, 0.4175], ["N", 0.3333, 0.1667, 0.4175], ["N", 0.5, 0.5, 0.4175], ["N", 0.6667, 0.8333, 0.4175], ["N", 0.5, 0.0, 0.4175], ["N", 0.6667, 0.3333, 0.4175], ["N", 0.8333, 0.6667, 0.4175], ["N", 0.8333, 0.1667, 0.4175], ["Ga", 0.0, 0.5, 0.3759], ["Ga", 0.1667, 0.8333, 0.3759], ["Ga", 0.0, 0.0, 0.3759], ["Ga", 0.1667, 0.3333, 0.3759], ["Ga", 0.3333, 0.6667, 0.3759], ["Ga", 0.3333, 0.1667, 0.3759], ["Ga", 0.5, 0.5, 0.3759], ["Ga", 0.6667, 0.8333, 0.3759], ["Ga", 0.5, 0.0, 0.3759], ["Ga", 0.6667, 0.3333, 0.3759], ["Ga", 0.8333, 0.6667, 0.3759], ["Ga", 0.8333, 0.1667, 0.3759], ["N", 0.1667, 0.6667, 0.3623], ["N", 0.3333, 1.0, 0.3623], ["N", 0.1667, 0.1667, 0.3623], ["N", 0.3333, 0.5, 0.3623], ["N", 0.5, 0.8333, 0.3623], ["N", 0.5, 0.3333, 0.3623], ["N", 0.6667, 0.6667, 0.3623], ["N", 0.8333, 1.0, 0.3623], ["N", 0.6667, 0.1667, 0.3623], ["N", 0.8333, 0.5, 0.3623], ["N", 0.0, 0.8333, 0.3623], ["N", 1.0, 0.3333, 0.3623], ["H", 0.3333, 1.0, 0.3406], ["H", 0.1667, 0.1667, 0.3406], ["H", 0.3333, 0.5, 0.3406], ["H", 0.5, 0.8333, 0.3406], ["H", 0.6667, 0.6667, 0.3406], ["H", 0.6667, 0.1667, 0.3406], ["H", 0.8333, 0.5, 0.3406], ["H", 0.0, 0.8333, 0.3406], ["H", 1.0, 0.3333, 0.3406], ["Ga", 0.9977, 0.5049, 0.0005], ["Ga", 0.1877, 0.8471, 0.9989], ["Ga", 0.9961, 0.9988, 0.0014], ["Ga", 0.157, 0.3317, 0.9994], ["Ga", 0.3281, 0.6642, 0.9971], ["Ga", 0.3264, 0.1713, 0.0005], ["Ga", 0.5018, 0.5047, 0.0002], ["Ga", 0.6619, 0.8347, 0.9991], ["Ga", 0.4736, 0.9856, 0.0015], ["Ga", 0.6563, 0.3319, 0.9992], ["Ga", 0.8334, 0.6693, 0.001], ["Ga", 0.8267, 0.1667, 0.9984], ["N", 0.167, 0.6698, 0.013], ["N", 0.3285, 0.0125, 0.0174], ["N", 0.1593, 0.1689, 0.0145], ["N", 0.3291, 0.4985, 0.0123], ["N", 0.4926, 0.8278, 0.0135], ["N", 0.4958, 0.3364, 0.0141], ["N", 0.6673, 0.6702, 0.0142], ["N", 0.8286, 0.0025, 0.0136], ["N", 0.6538, 0.16, 0.0114], ["N", 0.8272, 0.4978, 0.0128], ["N", 0.0067, 0.8338, 0.0128], ["N", 0.9915, 0.3349, 0.0134], ["Ga", 0.1677, 0.6678, 0.0548], ["Ga", 0.3324, 0.0015, 0.057], ["Ga", 0.1663, 0.1672, 0.0555], ["Ga", 0.3328, 0.5, 0.0543], ["Ga", 0.4991, 0.8317, 0.0549], ["Ga", 0.4992, 0.3335, 0.0552], ["Ga", 0.6665, 0.6672, 0.0553], ["Ga", 0.8324, 0.0005, 0.0549], ["Ga", 0.6648, 0.1656, 0.0542], ["Ga", 0.8324, 0.4995, 0.0549], ["Ga", 0.0023, 0.8337, 0.0547], ["Ga", 0.9988, 0.333, 0.0549], ["N", 0.0, 0.5, 0.0689], ["N", 0.1667, 0.8333, 0.0689], ["N", 0.0, 0.0, 0.0689], ["N", 0.1667, 0.3333, 0.0689], ["N", 0.3333, 0.6667, 0.0689], ["N", 0.3333, 0.1667, 0.0689], ["N", 0.5, 0.5, 0.0689], ["N", 0.6667, 0.8333, 0.0689], ["N", 0.5, 0.0, 0.0689], ["N", 0.6667, 0.3333, 0.0689], ["N", 0.8333, 0.6667, 0.0689], ["N", 0.8333, 0.1667, 0.0689], ["Ga", 0.0, 0.5, 0.1105], ["Ga", 0.1667, 0.8333, 0.1105], ["Ga", 0.0, 0.0, 0.1105], ["Ga", 0.1667, 0.3333, 0.1105], ["Ga", 0.3333, 0.6667, 0.1105], ["Ga", 0.3333, 0.1667, 0.1105], ["Ga", 0.5, 0.5, 0.1105], ["Ga", 0.6667, 0.8333, 0.1105], ["Ga", 0.5, 0.0, 0.1105], ["Ga", 0.6667, 0.3333, 0.1105], ["Ga", 0.8333, 0.6667, 0.1105], ["Ga", 0.8333, 0.1667, 0.1105], ["N", 0.1667, 0.6667, 0.1241], ["N", 0.3333, 1.0, 0.1241], ["N", 0.1667, 0.1667, 0.1241], ["N", 0.3333, 0.5, 0.1241], ["N", 0.5, 0.8333, 0.1241], ["N", 0.5, 0.3333, 0.1241], ["N", 0.6667, 0.6667, 0.1241], ["N", 0.8333, 1.0, 0.1241], ["N", 0.6667, 0.1667, 0.1241], ["N", 0.8333, 0.5, 0.1241], ["N", 0.0, 0.8333, 0.1241], ["N", 1.0, 0.3333, 0.1241], ["Ga", 0.1667, 0.6667, 0.1658], ["Ga", 0.3333, 1.0, 0.1658], ["Ga", 0.1667, 0.1667, 0.1658], ["Ga", 0.3333, 0.5, 0.1658], ["Ga", 0.5, 0.8333, 0.1658], ["Ga", 0.5, 0.3333, 0.1658], ["Ga", 0.6667, 0.6667, 0.1658], ["Ga", 0.8333, 1.0, 0.1658], ["Ga", 0.6667, 0.1667, 0.1658], ["Ga", 0.8333, 0.5, 0.1658], ["Ga", 0.0, 0.8333, 0.1658], ["Ga", 1.0, 0.3333, 0.1658], ["N", 0.0, 0.5, 0.1794], ["N", 0.1667, 0.8333, 0.1794], ["N", 0.0, 0.0, 0.1794], ["N", 0.1667, 0.3333, 0.1794], ["N", 0.3333, 0.6667, 0.1794], ["N", 0.3333, 0.1667, 0.1794], ["N", 0.5, 0.5, 0.1794], ["N", 0.6667, 0.8333, 0.1794], ["N", 0.5, 0.0, 0.1794], ["N", 0.6667, 0.3333, 0.1794], ["N", 0.8333, 0.6667, 0.1794], ["N", 0.8333, 0.1667, 0.1794], ["Ga", 0.0, 0.5, 0.221], ["Ga", 0.1667, 0.8333, 0.221], ["Ga", 0.0, 0.0, 0.221], ["Ga", 0.1667, 0.3333, 0.221], ["Ga", 0.3333, 0.6667, 0.221], ["Ga", 0.3333, 0.1667, 0.221], ["Ga", 0.5, 0.5, 0.221], ["Ga", 0.6667, 0.8333, 0.221], ["Ga", 0.5, 0.0, 0.221], ["Ga", 0.6667, 0.3333, 0.221], ["Ga", 0.8333, 0.6667, 0.221], ["Ga", 0.8333, 0.1667, 0.221], ["N", 0.1667, 0.6667, 0.2346], ["N", 0.3333, 1.0, 0.2346], ["N", 0.1667, 0.1667, 0.2346], ["N", 0.3333, 0.5, 0.2346], ["N", 0.5, 0.8333, 0.2346], ["N", 0.5, 0.3333, 0.2346], ["N", 0.6667, 0.6667, 0.2346], ["N", 0.8333, 1.0, 0.2346], ["N", 0.6667, 0.1667, 0.2346], ["N", 0.8333, 0.5, 0.2346], ["N", 0.0, 0.8333, 0.2346], ["N", 1.0, 0.3333, 0.2346], ["H", 0.3333, 1.0, 0.2563], ["H", 0.1667, 0.1667, 0.2563], ["H", 0.3333, 0.5, 0.2563], ["H", 0.5, 0.8333, 0.2563], ["H", 0.6667, 0.6667, 0.2563], ["H", 0.6667, 0.1667, 0.2563], ["H", 0.8333, 0.5, 0.2563], ["H", 0.0, 0.8333, 0.2563], ["H", 1.0, 0.3333, 0.2563], ["O", 0.0145, 0.1179, 0.8516], ["La", 0.2169, 0.7986, 0.9259], ["Ti", 0.8865, 0.1826, 0.9233], ["O", 0.3224, 0.6515, 0.6367], ["Ti", 0.127, 0.1505, 0.9448], ["O", 0.3008, 0.6234, 0.9574], ["O", 0.5201, 0.5073, 0.9605], ["La", 0.9904, 0.4517, 0.784], ["O", 0.5044, 0.528, 0.6341], ["O", 0.0555, 0.6981, 0.684], ["O", 0.525, 0.1489, 0.8594], ["O", 0.7184, 0.8235, 0.8099], ["La", 0.4907, 0.6555, 0.9272], ["O", 0.0126, 0.5263, 0.9604], ["Ti", 0.1869, 0.0924, 0.7644], ["N", 0.6717, 0.7053, 0.7505], ["O", 0.0226, 0.391, 0.7382], ["La", 0.7261, 0.6152, 0.8188], ["Ti", 0.5891, 0.0138, 0.8724], ["O", 0.5799, 0.4403, 0.7336], ["O", 0.0026, 0.6807, 0.9031], ["O", 0.9537, 0.7542, 0.8399], ["La", 0.4669, 0.0453, 0.7472], ["Ti", 0.4464, 0.3343, 0.9407], ["O", 0.2094, 0.7129, 0.8441], ["N", 0.7253, 0.4803, 0.8772], ["Ti", 0.5253, 0.3586, 0.6979], ["La", 0.1763, 0.3345, 0.8804], ["O", 0.689, 0.3351, 0.6342], ["O", 0.5988, 0.925, 0.7591], ["O", 0.3286, 0.2283, 0.8646], ["La", 0.9707, 0.9033, 0.8771], ["O", 0.2036, 0.5335, 0.6829], ["O", 0.5474, 0.37, 0.8282], ["O", 0.8339, 0.4672, 0.8139], ["N", 0.6974, 0.5047, 0.6807], ["Ti", 0.0126, 0.836, 0.6642], ["O", 0.2667, 0.6139, 0.9009], ["O", 0.4206, 0.9657, 0.8998], ["O", 0.1687, 0.0635, 0.8024], ["O", 0.1843, 0.8173, 0.6374], ["La", 0.9669, 0.5526, 0.8601], ["N", 0.988, 0.993, 0.9611], ["O", 0.184, 0.986, 0.9024], ["O", 0.3778, 0.5712, 0.7385], ["N", 0.8495, 0.8118, 0.6828], ["O", 0.7357, 0.0085, 0.6927], ["La", 0.1758, 0.6646, 0.7286], ["La", 0.5645, 0.0969, 0.9406], ["N", 0.1839, 0.336, 0.6378], ["La", 0.6347, 0.2161, 0.8101], ["N", 0.7186, 0.0852, 0.9028], ["La", 0.4803, 0.7723, 0.8004], ["Ti", 0.9129, 0.1847, 0.8347], ["Ti", 0.8546, 0.0122, 0.664], ["N", 0.1114, 0.308, 0.9591], ["O", 0.0248, 0.1312, 0.9106], ["Ti", 0.002, 0.3092, 0.6565], ["Ti", 0.1549, 0.6354, 0.656], ["O", 0.6286, 0.328, 0.9596], ["La", 0.372, 0.0142, 0.6704], ["La", 0.323, 0.3208, 0.8148], ["N", 0.0121, 0.4988, 0.6361], ["Ti", 0.3636, 0.5085, 0.6598], ["N", 0.5094, 0.8249, 0.8608], ["La", 0.5619, 0.7962, 0.7143], ["La", 0.1827, 0.3248, 0.7243], ["O", 0.7823, 0.7855, 0.9094], ["La", 0.8178, 0.5093, 0.9284], ["Ti", 0.1207, 0.4643, 0.9415], ["O", 0.9194, 0.1962, 0.7964], ["O", 0.9721, 0.6186, 0.7534], ["Ti", 0.5048, 0.5336, 0.7557], ["N", 0.8597, 0.1529, 0.638], ["N", 0.5276, 0.1948, 0.7013], ["O", 0.0134, 0.3668, 0.844], ["O", 0.5189, 0.6274, 0.6812], ["N", 0.493, 0.2462, 0.9091], ["N", 0.0208, 0.1825, 0.6811], ["La", 0.8151, 0.6393, 0.7247], ["O", 0.4874, 0.5462, 0.7953], ["O", 0.2289, 0.9501, 0.7557], ["Ti", 0.8205, 0.8308, 0.9464], ["O", 0.0351, 0.0854, 0.7469], ["O", 0.2311, 0.6768, 0.7804], ["N", 0.3377, 0.3343, 0.683], ["O", 0.3533, 0.3982, 0.9164], ["Ti", 0.816, 0.4692, 0.6562], ["Ti", 0.7046, 0.6713, 0.6588], ["N", 0.3076, 0.1879, 0.9602], ["N", 0.9912, 0.3713, 0.9112], ["O", 0.7081, 0.8369, 0.6384], ["O", 0.0103, 0.9896, 0.6384], ["O", 0.3257, 0.5187, 0.8476], ["N", 0.3518, 0.9158, 0.967], ["O", 0.3845, 0.8676, 0.7097], ["O", 0.321, 0.1544, 0.6365], ["O", 0.1641, 0.999, 0.6805], ["O", 0.6997, 0.2365, 0.762], ["La", 0.7957, 0.2291, 0.7171], ["O", 0.8806, 0.3698, 0.68], ["Ti", 0.1957, 0.1918, 0.6598], ["Ti", 0.5593, 0.3382, 0.8688], ["Ti", 0.331, 0.6742, 0.8635], ["N", 0.3186, 0.2808, 0.7628], ["O", 0.8015, 0.1715, 0.9588], ["O", 0.722, 0.1044, 0.841], ["Ti", 0.3597, 0.1007, 0.8874], ["La", 0.1938, 0.8511, 0.8042], ["N", 0.6592, 0.8218, 0.9591], ["La", 0.8217, 0.965, 0.7729], ["N", 0.8513, 0.6603, 0.638], ["O", 0.4359, 0.9842, 0.7994], ["O", 0.8377, 0.6806, 0.9613]]}, "definitions": "The barrier for holes is the channel's valence edge less the insulator's, and that for electrons is the insulator's conduction edge less the channel's. By our own rule, the glass's valence edge passes over one filled level for every 20 anions, which in oxides usually puts it 0.2 to 0.7 eV under the highest, and with nitrogen can put it further. Its conduction edge passes over up to as many empty levels that are spread over fewer than ten atoms.", "run_times": ["r²SCAN and HSE06 on the channel's crystal (4 atoms): 11 s on 16 vCPUs (Intel Xeon).", "melt, quench and vibrations of the glass with PET-MAD, 6 runs (101 atoms): 1,423 to 3,233 s each on 4 vCPUs (AMD EPYC).", "r²SCAN relaxation of the glass in the DFT code, 6 runs (101 atoms): 284 to 689 s each on 16 vCPUs (AMD EPYC, Intel Xeon).", "levels of the glass in the DFT code, once with HSE06 and twice with dielectric-dependent PBE0, 6 runs (101 atoms): 313 to 1,144 s each on 16 vCPUs (AMD EPYC, Intel Xeon).", "melt and quench of the insulator on the channel with PET-MAD, 10 runs (282 atoms): 1,027 to 2,028 s each on 16 vCPUs (AMD EPYC).", "r²SCAN relaxation of the stack in the DFT code, 10 runs (372 atoms): 540 to 810 s each on 16 vCPUs (AMD EPYC, Intel Xeon)."]}